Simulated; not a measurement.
{"formula": "K6Na3GaSb4", "space_group": "P6_3/mmc", "property": "point defect", "of": {"defect": "K on Na's site"}, "method": {"name": "r²SCAN+rVV10 supercell at one k-point, searched from several starting structures in PBEsol, corrected for its size, and set against HSE06's band edges", "program": "VASP 6.6.1, with our DFT code for the band edges and the permittivity, our DFT code for the search for higher spins, and pydefect 0.10.1 for the correction", "known_error": "This sort of defect wasn't checked systematically, but donors' levels deeper than 0.1 eV were 0.4 eV from measured ones on average, and anion vacancies' 0.6 eV, and localised holes were up to 0.8 eV too deep; formation energies were 0.5 eV off for Schottky and Frenkel pairs, nearly all in halides, and a like calculation of neutral oxygen vacancies was 0.8 eV off."}, "notes": ["Charges from +2 to −2 were calculated, in a supercell of 56 atoms whose images lie 10.1 Å apart. There, at one mean-value k-point, away from Γ, VASP relaxed 16 defect structures with PBEsol, and then, with r²SCAN+rVV10, the best at each charge that the defect held. A relaxation stops, often at its first step in the second functional, once it is predicted to gain under 4 meV more in the first or 8 meV in the second, and that gain is counted. One that runs out of steps may have up to 50 meV left. The size correction (after Kumagai and Oba) uses a static permittivity of 9.8 to 12.2 by axis.", "The remaining notes are on the crystal's structure and ground state.", "Without spin–orbit coupling, a narrow gap in r²SCAN+rVV10 of a compound of Sb, Te, Hg or Tl can be too wide as well as too narrow."], "caution": "Some of these results are doubtful; see the notes after them.", "structure": {"cell": {"a": 10.103, "c": 10.422}, "sites": [["K", "12k", 0.208, 0.416, 0.5384], ["Na", "6h", 0.1153, 0.2306, 0.25], ["Ga", "2c", "1/3", "2/3", 0.25], ["Sb", "2a", 0, 0, 0], ["Sb", "6h", 0.482, 0.964, 0.25]], "relaxed_in": "r²SCAN+rVV10", "starting_structure": "a calculated one from the Materials Project"}, "values": {"host_band_gap_eV": 1.38, "stable_charges": [1, 0], "transition_levels": [{"charges": "+1/0", "above_valence_band_eV": 0.08, "below_conduction_band_eV": 1.3, "kind": "hole localised at the defect"}], "formation_energy_with_fermi_level_at_valence_band_top_eV": {"+1": -0.05, "0": 0.03, "-1": 1.62, "-2": 3.08}, "formation_energy_with_fermi_level_in_mid_gap_eV": 0.03, "growth_for_these_energies": {"favours_the_defect": "most", "chemical_potentials_from_elements_at_0_K_eV": {"K": -0.52, "Na": -0.66}, "in_equilibrium_with": ["solid K₉GaSb₄ (structure by analogy)"]}, "opposite_growth": {"chemical_potentials_from_elements_at_0_K_eV": {"K": -0.74, "Na": -0.61}, "in_equilibrium_with": ["solid K₂NaGaSb₂ from Alexandria", "solid KNa₂Sb from the Materials Project"], "adds_to_formation_energy_eV": 0.26}, "unpaired_electrons": {"+1": 1, "0": 0}}, "ground_state": {"method": "r²SCAN+rVV10", "program": "our DFT code", "energy_above_hull_meV_per_atom": 0, "magnetic_order": "none"}, "notes_on_the_results": {"notes": ["Aligned by the mean electrostatic potential, HSE06's valence-band top lies 0.16 eV below r²SCAN+rVV10's, and its conduction-band bottom 0.11 eV above r²SCAN+rVV10's, whose gap is 1.11 eV with the supercell's settings. These values leave out spin–orbit coupling, which narrows the ground state's gap by 0.07 eV. Unless it is said below, a deep level stays put while those edges move, so its depth changes by that edge's shift.", "At the level (+1/0) the hole is localised on a pair of Sb that were 4.48 Å apart. Its energy is taken from the orbital that it empties, in the distorted cell with that orbital filled, since r²SCAN would spread it out, and moves with the valence-band top from r²SCAN to HSE06. No negative state was found to be stable in the gap (though the crossing (0/−1) lies only 0.21 eV inside the conduction band).", "At a charge of 0, it has 4 Sb at 3.44 Å, 6 K at 3.47 to 3.91 Å, 2 Na at 3.57 Å and 1 Ga at 3.76 Å, where Na had 4 Sb at 3.30 to 3.38 Å, 6 K at 3.42 to 3.85 Å, 2 Na at 3.49 Å and 1 Ga at 3.82 Å. At a charge of +1 the defect has the localised hole. It is shared by two Sb, which close from 4.48 to 4.08 Å and hold 36% and 32% of its orbital.", "Where a closed shell's last filled and first empty orbitals lay close in energy and were at least partly localised, our DFT code relaxed it in r²SCAN+rVV10 both without spin and as a triplet. For the charge of −2, where they lay 0.06 eV apart, the triplet was then relaxed in VASP too, and there it lies 0.36 eV lower than the closed shell once the spread carriers have moved with the band edges (0.47 eV lower before), and so takes its place. No state with opposed spins and no net moment was sought.", "These further numbers aren't settled. The distortion that traps the hole costs 0.44 eV, so that its light would peak at 0.86 eV.", "With the Fermi level less than 0.05 eV above the valence-band top its energy is below zero, so it would form until it had pushed the Fermi level back.", "At a charge of −2, where it isn't stable, the last carriers may be the band's own, which only so small a cell holds near the defect. The level (+1/0) lies so near the valence-band top that the charge +1 may not be stable. An electron that might trap itself beside it wasn't sought. Only the nearest neighbours are listed, so longer bonds may be left out."]}, "run_times": {"this_property": ["Our DFT code, r²SCAN single point (28 atoms, 3×3×3 k-mesh): 24 s on 4 vCPUs (AMD EPYC).", "Our DFT code, r²SCAN single point (28 atoms, 4×4×4 k-mesh): 7 s on 16 vCPUs (AMD EPYC).", "Our DFT code, r²SCAN single point with band energies, 3 runs (28 atoms, 3×3×3 k-mesh): from 12 s (bands at 6 k-points) to 18 s (bands at 18 k-points) on 16 vCPUs (AMD EPYC), summing to 45 s.", "Our DFT code, r²SCAN single point with band energies (28 atoms, 3×3×3 k-mesh, bands at 4 k-points): 36 s on 4 vCPUs (AMD EPYC).", "Our DFT code, HSE06 single point with band energies (28 atoms, 2×2×2 k-mesh, bands at 1 k-point): 2.2 min on 32 vCPUs (AMD EPYC).", "Our DFT code, r²SCAN DFPT Γ-point phonons, permittivity and Born charges with their ground state (28 atoms, 3×3×3 k-mesh, 4×4×4 k-mesh for the density and further k-points of its own for the field's response): 5.2 min on 16 vCPUs (AMD EPYC).", "pydefect, finite-size charge corrections, 23 runs: 2 to 7 s each on 4 vCPUs (AMD EPYC), summing to 72 s.", "Our DFT code, r²SCAN+rVV10 relaxation of a supercell's atoms, to compare its spins, 2 runs (56 atoms, 1 k-point): 2.1 min (2 steps) and 5.5 min (spin-polarised, 4 steps) on 4 vCPUs (Intel Xeon).", "Its runs, timed or not, include those on the perfect crystal, and any on an element, but not those behind its hull of competing phases."]}}